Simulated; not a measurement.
{"formula": "Ca2CuFeO3S", "space_group": "P4/nmm", "property": "magnetocrystalline anisotropy and orbital moments", "method": {"name": "r²SCAN with spin–orbit coupling, in the projected form, by second variation", "program": "dft", "known_error": "On insulators with first-row d³ or high-spin d⁵ ions in our tests, it missed the measured anisotropy by up to 0.35 meV per magnetic atom. On eight of those in the DFT code, second variation missed by up to 0.13 meV, which was half of that crystal's measured value, and gave the wrong sign for one with a tiny anisotropy. r²SCAN has no unique form for spins that can tilt. On 60 random magnets with small cells, in the DFT code but with older PAW data and coarser k-meshes, the spin–orbit part in its multicollinear form, which we trust less, differed from the projected form's by a median of 21%, and had the other sign for 6. In the projected form, second variation came within 10% of self-consistent runs for 56 of the 58 of those that had both."}, "notes": ["In the calculated order, spins are opposed in all of the Fe–Fe pairs at 3.80 Å and in none at 5.37 Å. The real crystal's pattern can be another.", "The anisotropy is for 0 K, and includes the dipolar energy. We haven't tested the orbital moments against measurements.", "An element's sites are numbered as they come in the structure.", "The remaining notes are on the crystal's structure and ground state.", "r²SCAN can choose the wrong magnetic order, or give one to a crystal that really has none."], "caution": "The crystal's structure or ground state is in some doubt; see the notes after the results.", "structure": {"origin_choice": 2, "cell": {"a": 3.801, "c": 14.951}, "sites": [["Ca", "2c", 0.25, 0.25, 0.1894], ["Ca", "2c", 0.25, 0.25, 0.4137], ["Cu", "2a", 0.75, 0.25, 0], ["Fe", "2c", 0.25, 0.25, 0.6894], ["O", "2c", 0.25, 0.25, 0.5629], ["O", "4f", 0.75, 0.25, 0.2877], ["S", "2c", 0.25, 0.25, 0.9027]], "relaxed_in": "r²SCAN", "starting_structure": "a calculated one from the Materials Project"}, "values": {"anisotropy_constant_MJ_per_m3": -0.25, "anisotropy_energy_meV_per_magnetic_atom": -0.17, "easy_plane_at_right_angles_to": "c", "direction_is_clear_of_the_known_error": false, "orbital_moments_μB": {"spins along c": {"Fe": 0.016, "O1": 0.0}, "spins along [110]": {"Fe": 0.017, "O1": 0.002}}}, "ground_state": {"method": "r²SCAN", "program": "dft", "energy_above_hull_meV_per_atom": 15, "magnetic_order": "antiferromagnetic"}, "notes_on_the_results": {"notes": ["Spin–orbit coupling is added to the collinear state by second variation. In r²SCAN the spin moments within atomic spheres are Fe ±3.60, O1 ±0.19 μB. Without spin–orbit coupling, and on a rough k-mesh, the gap is about 1.1 eV.", "The spins come out lying in the plane at right angles to c. Along c they cost 0.170 meV per magnetic atom more, so K = −0.252 MJ/m³. In our tests on insulators semilocal functionals have missed by as much as this K, so which direction is easiest is in some doubt. The order has less symmetry than the crystal, and these directions are for one of its domains.", "In meV per magnetic atom, the energy along [110] less that along c is made of −0.214 from spin–orbit coupling in second variation and +0.044 from the dipolar fields between the atoms (without a sample's shape). Half the change in each element's spin–orbit energy is Ca +0.001, Cu +0.001, Fe −0.215, O −0.002, S +0.000. That splits what two elements cause together equally between them, and would add up to the first part if second order were exact.", "Orbital moments are means over a site's atoms, projected on orthogonalised (Löwdin) atomic orbitals, in second variation, and positive where parallel to the atom's spin.", "The dipolar part is summed over the spin density of the run without spin–orbit coupling. It leaves out each atom's field on itself, taking an atom to be all the points that lie nearest to it. With touching spheres as the atoms, it would be +0.057 meV per magnetic atom, in place of +0.044.", "In its projected form, r²SCAN sees the spin density only along the direction that is being tested, so a tilt of the spins away from that direction has no exchange field.", "The finest k-mesh has 288 points, with a smearing of 0.05 eV. The directions are compared by their free energies at that smearing. The PAW data and the cutoff, of 594 eV, are the defaults of the DFT code.", "The remaining notes are on the crystal's structure and ground state.", "Without a U, the gap in r²SCAN of a compound with moments on an open d shell can be several times too narrow."]}, "run_times": {"this_property": ["r²SCAN single point (32 atoms, 36 k-points, spin-polarised): 45 s on 8 vCPUs (Intel Xeon).", "NumPy and SciPy, dipolar sum over the spin density: 24 s on 8 vCPUs (Intel Xeon).", "r²SCAN single point with force-theorem magnetic anisotropy, continued from the converged state, 2 runs (32 atoms, 36 k-points, spin-polarised): 88 s and 4.3 min (288-point k-mesh for the non-self-consistent bands) on 8 vCPUs (Intel Xeon).", "Together these used 55 vCPU-minutes."]}}